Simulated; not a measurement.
{"formula": "Y6Mg23Cu", "space_group": "Fm-3m", "property": "relaxed structure and formation energy", "method": {"name": "r²SCAN", "program": "dft", "known_error": "On alloys and other crystals with few anions or none in our tests, it missed measured formation enthalpies by 0.05 eV per atom and volumes by 1.5% on average. Its competing phases and elements may have used any of our builds. Put on one zero, their energies agreed within 0.13 meV per atom in nine of ten, but about one magnetic run in fifty ended in another state."}, "notes": ["A learned potential took the relaxation's first steps, and DFT finished it. No distortion of lower symmetry was looked for, except any that an order of spins or orbitals brings, so the crystal may be unstable against one.", "The hull is built from a list of measured and predicted phases of these elements, in the same method. Most of those were relaxed by a learned potential and then loosely by DFT, which in a few left the potential's cell as it was.", "In our tests the cohesive energies of 22 transition metals missed by 0.4 eV per atom on average, and a compound carries its elements' errors in proportion.", "The states at the Fermi level are averaged over about 0.1 eV.", "A label such as Mg1 counts that element's sites, in the structure's order.", "The formation energy is relative to hcp Y (ferromagnetic in r²SCAN, unlike the real metal; the moments lower that metal by about 40 meV per Y atom), hcp Mg and fcc Cu.", "Our list of phases has no other structure of this formula, so none was compared."], "structure": {"cell": {"a": 14.297}, "sites": [["Y", "24e", 0.3035, 0, 0], ["Mg", "4a", 0, 0, 0], ["Mg", "24d", 0, 0.25, 0.25], ["Mg", "32f", 0.1208, 0.1208, 0.1208], ["Mg", "32f", 0.3308, 0.3308, 0.3308], ["Cu", "4b", 0.5, 0.5, 0.5]], "relaxed_in": "r²SCAN", "before_relaxation": {"source": "a guess, made by putting other elements into another crystal's structure, and relaxing or resizing it with learned potentials", "space_group": "Fm-3m", "cell": {"a": 14.295}, "sites": [["Y", "24e", 0.3024, 0, 0], ["Mg", "4a", 0, 0, 0], ["Mg", "24d", 0, 0.25, 0.25], ["Mg", "32f", 0.1196, 0.1196, 0.1196], ["Mg", "32f", 0.3298, 0.3298, 0.3298], ["Cu", "4b", 0.5, 0.5, 0.5]]}}, "values": {"formation_energy_eV_per_atom": -0.086, "energy_above_hull_meV_per_atom": 7, "cohesive_energy_eV_per_atom": 2.35, "band_gap_eV": 0.0, "states_at_fermi_level_per_eV_per_atom": 0.75, "unenhanced_sommerfeld_coefficient_mJ_per_K2_per_mol_of_atoms": 1.77, "density_g_per_cm3": 2.63, "volume_Å3_per_atom": 24.35, "magnetic_order": "none", "dimensions_of_bonding": 3, "is_polar": false, "nearest_neighbours_Å": {"Y–Cu": 2.81, "Mg–Mg": 2.92}, "neighbours": {"Y": "1 Cu at 2.81 Å and 12 Mg (4 at 3.44, 4 at 3.58 and 4 at 3.66 Å)", "Mg1": "8 Mg at 2.99 Å [cube]", "Mg2": "8 Mg (4 at 2.92 and 4 at 3.13 Å) and 4 Y at 3.66 Å [icosahedron]", "Mg3": "10 Mg at 2.99 to 3.45 Å and 3 Y at 3.58 Å", "Mg4": "9 Mg (3 at 2.92, 3 at 3.16 and 3 at 3.27 Å) and 3 Y at 3.44 Å [icosahedron]", "Cu": "6 Y at 2.81 Å [octahedron]"}, "shortest_distances_of_other_pairs_Å": {"Y–Y": 3.97}, "lowest_mixture_of_other_formulas": [{"formula": "Y2Mg7", "space_group": "Cmcm", "share_of_atoms": 0.75, "formation_energy_eV_per_atom": -0.092, "structure_is_by_analogy": true}, {"formula": "Y5Mg16Cu5", "space_group": "Cmcm", "share_of_atoms": 0.173, "formation_energy_eV_per_atom": -0.143, "structure_is_from": "the Materials Project"}, {"formula": "Mg", "share_of_atoms": 0.077}], "energy_above_that_mixture_meV_per_atom": 7}, "notes_on_the_results": {"notes": ["The relaxed crystal is itself among the listed phases, one built by analogy with a form of Ce₆Mg₂₃Si.", "No moments survive from a start with parallel spins."]}, "run_times": {"relaxation_and_ground_state": ["The learned potential PET-MAD, first guess at the structure, which DFT may not use (30 atoms): 15 s on 4 vCPUs (AMD EPYC).", "r²SCAN single point, 2 runs (30 atoms): 34 s (4×4×4 k-mesh, light settings) and 74 s (16 k-points, spin-polarised) on 4 vCPUs (Intel Xeon).", "r²SCAN single point, 2 runs (30 atoms): 11 s (5×5×5 k-mesh) and 19 s (4×4×4 k-mesh, spin-polarised, light settings) on 16 vCPUs (Intel Xeon).", "r²SCAN relaxation (30 atoms, 4×4×4 k-mesh, 4 steps): 11 s on 16 vCPUs (AMD EPYC).", "r²SCAN single point with band energies (30 atoms, 4×4×4 k-mesh, bands at 32 k-points): 17 s on 16 vCPUs (Intel Xeon).", "Together these used 24 vCPU-minutes."]}}